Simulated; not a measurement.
{"step": "Co(CO)2* → Co(CO)* + CO*", "covered_by": "Al*, 12 in the cell, or 13.2 a nm²", "face": "CoAl(110)", "about": "Part of a network of reactions for the thermal atomic layer deposition of CoAl on itself. The slab was cut from the crystal at rev-vdW-DF2's lattice (a = 2.839 Å), and is 6.2 Å thick, with its lowest 50% of atoms held and Al and Co outermost. It's the face that NiAl and RhAl have lowest in rev-vdW-DF2, and its surface energy is 5% above that of CoAl's own lowest, (210), at the middle of the film's range of chemical potentials. In rev-vdW-DF2's tests of this slab with Cl, CO and an adatom, a finer k-mesh than the energies' moved an energy of adsorption by up to 0.02 eV (0.8%), a wider cell (where the site was the same) by 0.006 eV (0.3%), and more held layers by 0.04 eV (1.9%), where the percentages are of those energies' mean size. The clean slab has no moment in rev-vdW-DF2, but r²SCAN+rVV10 has a magnetic state that is 41 meV an atom lower, which isn't used.", "method": "Plane-wave PAW DFT in our DFT code. rev-vdW-DF2 made the structures and vibrations, from starts that learned potentials proposed, and r²SCAN+rVV10, optB88-vdW and RPBE are single points on those structures. optB88-vdW is close kin to rev-vdW-DF2, so their agreement shows little. RPBE has no dispersion, so it binds large fragments too weakly, to the slab and to each other. A star marks what is adsorbed. Energies are electronic, with no zero-point energy unless they say so. PET-MAD ran with D3 dispersion. The slab is Al32Co32, with its lowest 32 atoms held, in a cell of 0.91 nm² by 25 Å, with a dipole correction. Its k-mesh is 2×2 shifted for structures and 3×3 shifted for energies, which are extrapolated from a Gaussian smearing of 0.2 eV. Each energy had a search for lower electronic states. rev-vdW-DF2's also tested for a magnet, and the other methods have spin only where it found one. In a bond or a structure the slab's atoms are marked (s) and the layer's (l), and z is from the slab's highest atom under the layer alone. Atoms count as bonded within 1.22 times the sum of their covalent radii plus 0.1 Å, and hollows of different stacking aren't told apart. Wavenumbers are with the slab held still, so by the reduced mass the stretch of a bond to one of its atoms is too low, by up to about half where that atom is much the lighter. The layer is held still too, so the stretch of a heavy atom's bond to one of its light atoms can be several times too low. The layer serves as the surface. Its atoms stay near their places in the lowest arrangement found in which all touch the slab, and none of the slab's moves by over about 1.8 Å. Each energy is taken against that layer alone. Whatever the equation names is added to the whole layer. Whether such a layer would form, or last at a process's temperature, isn't tested here. Each reactant and product is at its lowest found, in a cell of its own with the whole layer.", "the_layer_alone_in_rev-vdW-DF2": {"copies_by_their_bonds": {"Al to 2 Al and 2 Co": 4, "Al to 1 Al and 2 Co": 4, "Al to 2 Al and 1 Co": 2, "Al to 2 Al": 2}, "contacts_of_bonding_length_between_copies": {"Al–Al": 30}}, "search": "The learned potential PET-MAD began 18 scans and 40 guesses with the bonds half made, and refined the lowest. DFT tried 2 of its lowest paths, and a lower one may exist. Moves between sites are taken to be faster than the step.", "known_errors": ["Against 15 barriers of small molecules on Ru, Rh, Ir and NiAl, derived from measurements (three are those of functionals that match molecular beams, one of them RPBE), the mean absolute error was 0.41 eV (46% of the mean size) in rev-vdW-DF2, 0.50 (55%) in r²SCAN+rVV10, 0.35 (39%) in optB88-vdW and 0.16 (18%) in RPBE. On average rev-vdW-DF2 put the 7 from the gas 0.56 eV (77%) too low, the 5 splittings on the surface 0.29 eV (31%) too low and the 3 recombinations 0.28 eV (22%) too high. In rev-vdW-DF2, 29 differences between them of over 0.2 eV (0.87 on average) were 58% off, and 86% had the right sign. So rev-vdW-DF2 missed our pass mark (0.2 eV and 25%, with differences under 50% off and 85% right in sign). RPBE met it. Trends between faces are barely tested. No measured case had a halogen, a precursor or a large ligand, or was on Mo or a silicide.", "In all 26 whole reactions that were checked against tabulated enthalpies (of metal halides, carbonyls and RuO₄), all four methods put the way from the gaseous precursor to the film too far uphill, by a mean 1.6 to 1.9 eV a molecule (47% to 57% of the mean size). Their spread doesn't show this error, and how it's shared among the steps is unknown.", "That check is of clean faces. Among spectators only two values were checked, water's binding among O on Ru and CO's barrier to burning among O on Rh (with 0.44 of a layer, against the measured 0.5), and the mean absolute error was 0.18 eV (20% of the mean size) in rev-vdW-DF2, 0.33 (37%) in r²SCAN+rVV10, 0.18 (21%) in optB88-vdW and 0.27 (30%) in RPBE. These are too few for a pass.", "A lower arrangement may exist. A fragment that is no step's reactant has seldom had such a start.", "Of 161 random states and tops on covered faces, a search twice as long from another seed found one lower by over 0.1 eV for 29 (18%), by 1.12 eV at most, and only a higher one for 25. It found one for 1 of the 2 that had none.", "In 14 random cases with no spin in the narrower cells, VASP's r²SCAN+rVV10 gave the saddles' heights over their two ends within 0.008 eV of this program's on average (1.0% of their mean size), and 0.04 eV at worst."], "outcome": "The top is a saddle that was converged on DFT's forces, with a negative curvature along its mode. DFT relaxations from its two sides gave the structures before and after it. Those could stop at 0.05 eV/Å, so either may be a shelf and no true minimum.", "top_above_the_reactants_eV": {"covered": {"rev-vdW-DF2": 0.65, "r²SCAN+rVV10": 0.63, "optB88-vdW": 0.63, "RPBE": 0.73, "range": "0.10 eV, 15% of their mean size (0.02 eV without RPBE)"}, "clean": {"rev-vdW-DF2": 0.57, "r²SCAN+rVV10": 0.49, "optB88-vdW": 0.56, "RPBE": 0.57}}, "top_above_the_products_eV": {"covered": {"rev-vdW-DF2": 1.1, "r²SCAN+rVV10": 1.24, "optB88-vdW": 1.11, "RPBE": 0.85, "range": "0.39 eV, 36% of their mean size (0.14 eV without RPBE)"}, "clean": {"rev-vdW-DF2": 0.42, "optB88-vdW": 0.47, "RPBE": 0.65}}, "reaction_energy_eV": {"covered": {"rev-vdW-DF2": -0.44, "r²SCAN+rVV10": -0.62, "optB88-vdW": -0.48, "RPBE": -0.12, "range": "0.50 eV, 120% of their mean size (0.18 eV without RPBE)", "signs": "agree"}, "clean": {"rev-vdW-DF2": 0.15, "optB88-vdW": 0.09, "RPBE": -0.08}}, "rise_of_the_top_from_the_clean_face_eV": {"rev-vdW-DF2": -0.65, "optB88-vdW": -0.72, "RPBE": -0.6, "range": "0.12 eV, 18% of their mean size (0.07 eV without RPBE)", "signs": "agree"}, "rates": {"about": "By transition-state theory, at kT/h over the highest in free energy of the top and the two sides, with no tunnelling, diffusion or count of equivalent paths. Where two fragments meet, a constant is per site, and is to be multiplied by both coverages. The adsorbate's atoms vibrate harmonically on a rigid slab, with imaginary modes and those under 50 cm⁻¹ raised to that, which understates the entropy of what is loosely bound. They leave out the layer's own vibrations and the entropy of its arrangements.", "°C": [200, 300, 400], "forward": {"rev-vdW-DF2_zero_point_change_to_the_top_eV": -0.03, "rev-vdW-DF2_prefactor_over_the_top_at_300_°C_per_s": "4.1e+12", "log10_rate_constant_per_s": {"rev-vdW-DF2": [5.9, 7.1, 8.0], "r²SCAN+rVV10": [6.2, 7.4, 8.2], "optB88-vdW": [6.2, 7.4, 8.2], "RPBE": [5.1, 6.5, 7.4], "range": [1.1, 0.9, 0.8], "range_without_RPBE": [0.3, 0.3, 0.2]}}, "backward": {"rev-vdW-DF2_zero_point_change_to_the_top_eV": 0.0, "rev-vdW-DF2_prefactor_over_the_top_at_300_°C_per_s": "2.2e+13", "log10_rate_constant_per_s": {"rev-vdW-DF2": [1.5, 3.6, 5.1], "r²SCAN+rVV10": [0.0, 2.4, 4.0], "optB88-vdW": [1.4, 3.5, 5.0], "RPBE": [4.2, 5.9, 7.0], "range": [4.2, 3.5, 3.0], "range_without_RPBE": [1.5, 1.2, 1.1]}}}, "in_rev-vdW-DF2": {"apart": {"Co(CO)2*": "Co to 6 Al", "Co(CO)*": "Co to 6 Al", "CO*": "C to 2 Al; O to 2 Al"}, "along_the_path": {"before": {"eV_against_the_top_on_the_structures_mesh": -0.65, "parting_Co1–C4_Å": 1.75, "bonded": "Co to 6 Al"}, "top": {"eV_against_the_top_on_the_structures_mesh": 0.0, "parting_Co1–C4_Å": 2.5, "bonded": "Co to 6 Al; C to 1 Al (×2)"}, "after": {"eV_against_the_top_on_the_structures_mesh": -0.3, "parting_Co1–C4_Å": 3.62, "bonded": "Co to 6 Al; C to 2 Al"}}, "at_the_top": {"bonds_to_the_slab_Å": {"Co1–Al(l)": [2.32, 2.36, 2.4, 2.47], "Co1–Al(s)": [2.55, 2.64], "C2–Al(l)": [2.54], "C4–Al(l)": [1.98]}, "own_bonds_Å": {"Co1–C2": 1.74, "C2–O3": 1.17, "C4–O5": 1.16}, "bader_charge_e": -2.58, "bader_charges_e": {"Co1": -1.51, "C2": 0.64, "O3": -1.11, "C4": 0.48, "O5": -1.08}, "work_function_eV": {"the_layer_alone": 4.51, "with_it": 4.84}, "wavenumbers_cm-1": "133i 63 72 106 127 194 231 260 300 367 426 436 550 1873 1918", "structure_Å": "Co1 0.00 0.00 2.01; C2 0.54 0.62 3.53; O3 0.83 0.95 4.62; C4 -1.79 -0.83 3.55; O5 -1.61 -1.09 4.67; Al(s) 0.82 1.12 -0.14; Al(s) -0.89 -1.29 -0.12; Al(l) 2.31 -0.03 1.83; Al(l) 0.63 -2.31 1.89; Al(l) -0.77 2.23 1.84; Al(l) -2.46 -0.12 1.82"}}, "doubts": ["Some of these results are doubtful; see the notes after them."], "notes_on_the_results": {"doubts": ["Co(CO)2* on the clean face has a ligand that touches its Co only by another atom than the usual C, which is 2.47 Å away.", "Co(CO)2* on the clean face has a moment, but r²SCAN+rVV10 would make the whole slab a magnet. So that method ran without spin, and its energy includes rev-vdW-DF2's change with spin, of -0.15 eV.", "Co(CO)* on the clean face has a moment, but r²SCAN+rVV10 would make the whole slab a magnet. So that method ran without spin, and its energy includes rev-vdW-DF2's change with spin, of -0.35 eV.", "The clean face's top has a moment, but r²SCAN+rVV10 would make the whole slab a magnet. So that method ran without spin, and its energy includes rev-vdW-DF2's change with spin, of -0.11 eV.", "The clean face's top has a moment in RPBE that differs from rev-vdW-DF2's by over 2 μB, so that energy may include the slab's own magnetism."]}, "run_times": ["a search for a fragment's layers with the learned potential PET-MAD (84 atoms): 1,540 s on 16 vCPUs (AMD EPYC).", "anneals by molecular dynamics, and relaxations with a learned potential, and not DFT (76 atoms): 123 s on one shared H100.", "relaxations with a learned potential, and not DFT (76 atoms): 1 s on one shared H100.", "rev-vdW-DF2 relaxation of a slab in our DFT code, 5 runs (76 atoms): 41 to 67 s each on 16 vCPUs (AMD EPYC).", "rev-vdW-DF2 single point on a slab in our DFT code, with a search for lower electronic states, 4 runs (76 to 81 atoms): 16 to 715 s each on 16 vCPUs (AMD EPYC).", "a search for a fragment's poses with the learned potential PET-MAD (81 atoms): 829 s on 16 vCPUs (AMD EPYC).", "a search for a step's saddles with the learned potential PET-MAD (81 atoms): 1,176 s on 16 vCPUs (Intel Xeon).", "rev-vdW-DF2 search for a saddle and its ends in our DFT code, with the learned potential PET-MAD choosing the steps (81 atoms): 511 s on 16 vCPUs (AMD EPYC).", "r²SCAN+rVV10 single point on a slab in our DFT code, with a search for lower electronic states, 2 runs (76 to 81 atoms): 100 to 220 s each on 16 vCPUs (AMD EPYC, Intel Xeon).", "optB88-vdW single point on a slab in our DFT code, with a search for lower electronic states, 2 runs (76 to 81 atoms): 23 to 54 s each on 16 vCPUs (AMD EPYC, Intel Xeon).", "RPBE single point on a slab in our DFT code, with a search for lower electronic states, 2 runs (76 to 81 atoms): 25 to 38 s each on 16 vCPUs (AMD EPYC, Intel Xeon).", "rev-vdW-DF2 force constants of an adsorbate by finite differences in our DFT code (81 atoms): 672 s on 16 vCPUs (Intel Xeon)."]}